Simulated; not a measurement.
{"formula": "Sc2W3Si4", "space_group": "Pnma", "property": "plasma frequency and Fermi velocity", "method": {"name": "r²SCAN", "program": "The DFT code and BoltzTraP2 26.3.1", "known_error": "In our tests on 28 metals, its plasma frequencies missed the measured ones by 13% in the median and were mostly too high, most of all in the magnets Fe and FeSn, at 1.7 and 2.6 times the measured."}, "notes": ["BoltzTraP2 interpolated the bands from 1160 irreducible k-points. The sums over the Fermi surface are at 300 K, without spin–orbit coupling. The plasma frequency is Drude's, unscreened. All electrons are taken to have one mean free path λ, which isn't calculated. Correlations that make electrons heavier are left out."], "values": {"plasma_frequency_eV": 1.21, "rms_fermi_velocity_1e5_m_per_s": 1.71, "resistivity_times_mean_free_path_1e-16_ohm_m2": 62.4, "lowest_plasma_frequency_eV": 1.03, "highest_plasma_frequency_eV": 1.43, "resistivity_times_mean_free_path_along_best_axis_1e-16_ohm_m2": 46.7, "resistivity_times_mean_free_path_along_worst_axis_1e-16_ohm_m2": 79.6}, "structure": {"cell": {"a": 6.534, "b": 12.61, "c": 6.766}, "sites": [["Sc", "8d", 0.004, 0.0921, 0.1696], ["W", "4c", 0.1636, 0.25, 0.4965], ["W", "8d", 0.17, 0.6239, 0.3346], ["Si", "4c", 0.033, 0.25, 0.8793], ["Si", "4c", 0.2982, 0.25, 0.1411], ["Si", "8d", 0.1657, 0.0443, 0.5376]], "relaxed_in": "r²SCAN", "starting_structure": "a calculated one from the Materials Project"}, "ground_state": {"method": "r²SCAN", "program": "dft", "energy_above_hull_meV_per_atom": 0, "magnetic_order": "none"}, "notes_on_the_results": {"notes": ["The plasma frequency is 1.43 eV along b, 1.15 along a and 1.03 along c, with a root mean square of 1.21. On their own k-mesh, these sums have 0.30 states per eV and atom at the Fermi level.", "The resistivity times λ is 46.7 × 10⁻¹⁶ Ω m² along b, 70.9 along a and 79.6 along c, with a harmonic mean of 62.4."]}, "run_times": {"this_property": ["r²SCAN single point with band energies, 10 runs (36 atoms, 90 k-points): from 26 s (bands at 36 k-points) to 2.6 min (bands at 580 k-points) on 16 vCPUs (AMD EPYC), summing to 16 min.", "BoltzTraP2, band interpolation and Boltzmann transport, 5 runs (36 atoms, 11 bands): from 3 s (36 irreducible k-points) to 8 s (1,160 irreducible k-points) on 4 vCPUs (AMD EPYC), summing to 21 s.", "Together these used 4.3 vCPU-hours."]}}